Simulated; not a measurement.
{"formula": "Zr6Cu5Zn", "space_group": "Immm", "property": "electric field gradients and quadrupole couplings", "method": {"name": "r²SCAN", "program": "dft", "known_error": "In our tests on 74 crystals, none a known magnet or with a U, 83 quadrupole couplings lay typically 10% from the measured ones, but small ones can be far off, and in four salts with nearly degenerate d orbitals Fe's Mössbauer splittings were mostly 1.6 to 3 times too large."}, "notes": ["The gradients are for atoms at rest. Vzz is the tensor's principal value of largest size. A coupling is the size of eQVzz/h, for the isotope's tabulated quadrupole moment Q (Stone, IAEA, INDC(NDS)-0833, 2021). A site's number counts its element's sites in the structure's order.", "The gradients are those of the magnetic state, whose order, uneven filling of the orbitals or slight distortion can give a site a gradient or an asymmetry that the structure's symmetry forbids. Where it makes a site's atoms differ, the largest is given. An NQR line leaves out the hyperfine field of that order, which would split it.", "The remaining notes are on the crystal's structure and ground state.", "r²SCAN can give a metal moments that are too large, or that the real one lacks, and can choose the wrong order."], "caution": "Some of these results are doubtful; see the notes after them.", "values": {"sites": {"Zr1": {"Vzz_1e21_V_per_m2": 0.85, "asymmetry": 0.28, "isotope": "91Zr", "quadrupole_coupling_size_MHz": 3.63, "highest_NQR_line_MHz": 1.07}, "Zr2": {"Vzz_1e21_V_per_m2": 0.58, "asymmetry": 0.52, "isotope": "91Zr", "quadrupole_coupling_size_MHz": 2.47, "highest_NQR_line_MHz": 0.707}, "Cu1": {"Vzz_1e21_V_per_m2": 0.48, "asymmetry": 0.28, "Vzz_axis": "along a", "isotope": "63Cu", "quadrupole_coupling_size_MHz": 2.57, "highest_NQR_line_MHz": 1.3}, "Cu2": {"Vzz_1e21_V_per_m2": -0.16, "asymmetry": 0.69, "Vzz_axis": "along a", "isotope": "63Cu", "quadrupole_coupling_size_MHz": 0.846, "highest_NQR_line_MHz": 0.455}, "Cu3": {"Vzz_1e21_V_per_m2": -0.29, "asymmetry": 0.56, "Vzz_axis": "along a", "isotope": "63Cu", "quadrupole_coupling_size_MHz": 1.55, "highest_NQR_line_MHz": 0.816}, "Zn": {"Vzz_1e21_V_per_m2": 0.36, "asymmetry": 0.53, "isotope": "67Zn", "quadrupole_coupling_size_MHz": 1.08, "highest_NQR_line_MHz": 0.308}}}, "structure": {"cell": {"a": 4.629, "b": 6.545, "c": 13.905}, "sites": [["Zr", "4g", 0, 0.2451, 0], ["Zr", "8l", 0, 0.2522, 0.3306], ["Cu", "2b", 0, 0.5, 0.5], ["Cu", "4i", 0, 0, 0.1645], ["Cu", "4j", 0.5, 0, 0.3389], ["Zn", "2c", 0.5, 0.5, 0]], "relaxed_in": "r²SCAN", "starting_structure": "a calculated one from the Alexandria database"}, "ground_state": {"method": "r²SCAN", "program": "dft", "energy_above_hull_meV_per_atom": 49, "magnetic_order": "ferromagnetic"}, "notes_on_the_results": {"notes": ["At Cu2, a coarser mesh of k-points changes the gradient by 11%.", "By Löwdin's projections, Cu1's d orbitals hold 9.66 electrons, and dxy + dx²−y² − (dxz + dyz)/2 − dz² is +0.01, with z along the axis of Vzz; Cu2's d orbitals hold 9.65 electrons, and dxy + dx²−y² − (dxz + dyz)/2 − dz² is 0.00, with z along the axis of Vzz; Cu3's d orbitals hold 9.66 electrons, and dxy + dx²−y² − (dxz + dyz)/2 − dz² is 0.00, with z along the axis of Vzz. These counts move charge from anions to cations, so they compare only between sites with like neighbours, and to about 0.03 electron. A positive imbalance makes Vzz more positive, but uneven p orbitals, which aren't counted, often outweigh it.", "At Zr1, Zr2 and Zn, a coarser mesh of k-points may change the gradient by up to a quarter, or by 0.04 × 10²¹ V/m² where it is small."]}, "run_times": {"this_property": ["r²SCAN single point with electric field gradients, 2 runs (12 atoms, spin-polarised): 27 s (432 k-points) and 2.4 min (960 k-points) on 16 vCPUs.", "r²SCAN single point (12 atoms, 432 k-points, spin-polarised): 31 s on 16 vCPUs (AMD EPYC).", "Together these used 54 vCPU-minutes."]}}